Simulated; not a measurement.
{"formula": "Ir2Pt", "space_group": "Immm", "property": "Bader charges", "method": {"name": "r²SCAN, with Bader's analysis of the density", "program": "our DFT code", "known_error": "In our tests on over 100 crystals, our DFT code's and VASP's mean charges of an element differed by 0.01 e in the median, and by about 0.3 e at most, in perchlorates, where our DFT code's match a calculation with all the electrons."}, "notes": ["A Bader charge is not an oxidation state: in a salt it's usually smaller, and in an alloy it also counts how the atoms share the space.", "Our own script averages the atoms' charges, and gives any maximum of the density on a bond between two like atoms of a non-metal or metalloid to those atoms.", "Electrons between the atoms, as in an electride, count as an atom's unless the density has a maximum there.", "The values leave out spin–orbit coupling."], "structure": {"cell": {"a": 2.753, "b": 3.861, "c": 8.214}, "sites": [["Ir", "4i", 0, 0, 0.3303], ["Pt", "2a", 0, 0, 0]], "relaxed_in": "r²SCAN", "starting_structure": "a calculated one from the Alexandria database"}, "values": {"mean_charges_e": {"Ir": 0.07, "Pt": -0.14}, "mean_basin_volumes_Å3": {"Ir": 14.5, "Pt": 14.7}}, "ground_state": {"method": "r²SCAN", "program": "our DFT code", "energy_above_hull_meV_per_atom": 74, "magnetic_order": "none"}, "run_times": {"this_property": ["Our DFT code, r²SCAN single point with Bader charges (3 atoms, 4,608 k-points): 19 s on 4 vCPUs (Intel Xeon)."]}}